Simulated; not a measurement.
{"formula": "NiNSe", "space_group": "P2_1/c", "property": "Bader charges", "method": {"name": "r²SCAN+rVV10, with Bader's analysis of the density", "program": "our DFT code", "known_error": "In our tests on over 100 crystals, our DFT code's and VASP's mean charges of an element differed by 0.01 e in the median, and by about 0.3 e at most, in perchlorates, where our DFT code's match a calculation with all the electrons."}, "notes": ["A Bader charge is not an oxidation state: in a salt it's usually smaller, and in an alloy it also counts how the atoms share the space.", "Our own script averages the atoms' charges, and gives any maximum of the density on a bond between two like atoms of a non-metal or metalloid to those atoms.", "Electrons between the atoms, as in an electride, count as an atom's unless the density has a maximum there."], "values": {"mean_charges_e": {"Ni": 0.38, "N": -0.01, "Se": -0.37}, "mean_basin_volumes_Å3": {"Ni": 11.1, "N": 17.0, "Se": 23.9}}, "structure": {"cell": {"a": 10.085, "b": 3.227, "c": 6.411, "beta": 95.3}, "sites": [["Ni", "4e", 0.072, 0.2499, 0.3856], ["N", "4e", 0.4581, 0.057, 0.4474], ["Se", "4e", 0.1618, 0.7501, 0.1488]], "relaxed_in": "r²SCAN+rVV10", "starting_structure": "a calculated one from the Alexandria database"}, "ground_state": {"method": "r²SCAN+rVV10", "program": "our DFT code", "energy_above_hull_meV_per_atom": 130, "magnetic_order": "none"}, "run_times": {"this_property": ["Our DFT code, r²SCAN+rVV10 single point with Bader charges (12 atoms, 432 k-points): 19 s on 16 vCPUs (AMD EPYC)."]}}